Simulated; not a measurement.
{"formula": "InRh4Te8", "space_group": "F-43m", "property": "Bader charges", "method": {"name": "r²SCAN+rVV10, with Bader's analysis of the density", "program": "our DFT code", "known_error": "In our tests on over 100 crystals, our DFT code's and VASP's mean charges of an element differed by 0.01 e in the median, and by about 0.3 e at most, in perchlorates, where our DFT code's match a calculation with all the electrons."}, "notes": ["Sites are numbered by element in the order of the structure's list, and are given only where an element's atoms differ by 0.05 e or more.", "A Bader charge is not an oxidation state: in a salt it's usually smaller, and in an alloy it also counts how the atoms share the space.", "Our own script averages the atoms' charges, and gives any maximum of the density on a bond between two like atoms of a non-metal or metalloid to those atoms.", "Electrons between the atoms, as in an electride, count as an atom's unless the density has a maximum there.", "The values leave out spin–orbit coupling."], "caution": "The crystal's structure or ground state is in some doubt; see the notes after the results.", "structure": {"cell": {"a": 11.302}, "sites": [["In", "4a", 0, 0, 0], ["Rh", "16e", 0.3781, 0.3781, 0.3781], ["Te", "16e", 0.1419, 0.1419, 0.1419], ["Te", "16e", 0.6104, 0.6104, 0.6104]], "relaxed_in": "r²SCAN+rVV10", "starting_structure": "a calculated one from the Alexandria database"}, "values": {"mean_charges_e": {"In": 0.68, "Rh": -0.16, "Te": -0.01}, "charges_of_unlike_sites_e": {"Te1": -0.12, "Te2": 0.11}, "mean_basin_volumes_Å3": {"In": 25.7, "Rh": 18.0, "Te": 32.9}}, "ground_state": {"method": "r²SCAN+rVV10", "program": "our DFT code", "energy_above_hull_meV_per_atom": 75, "magnetic_order": "none"}, "notes_on_the_results": {"notes": ["The remaining notes are on the crystal's structure and ground state.", "Spin–orbit coupling takes the ground state's density of states at the Fermi level from 0.50 to 0.34 per eV per atom. So large a change may come from a sharp peak, and is then unreliable."]}, "run_times": {"this_property": ["Our DFT code, r²SCAN+rVV10 single point with Bader charges (13 atoms, 7×7×7 k-mesh): 81 s on 4 vCPUs (Intel Xeon)."]}}